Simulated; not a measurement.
{"formula": "LaBi3Se6", "space_group": "P2_1/m", "property": "point defect", "of": {"defect": "Sn on Bi's site", "site": ["Bi", "2e", 0.5978, 0.25, 0.1505]}, "method": {"name": "DD-RSH-CAM supercell at one k-point, with the atoms held where r²SCAN+rVV10 left them after a search in PBEsol, and corrected for its size", "program": "VASP 6.6.1, with our DFT code for the band gap and the permittivities, and pydefect 0.10.1 for the correction", "known_error": "Seventeen donors' levels were 0.19 eV from measured ones on average, but the six deeper than 0.1 eV were 0.4 off and the worst 1.7."}, "notes": ["Only the nearest neighbours are listed, so longer bonds may be left out.", "The remaining notes are on the crystal's structure and ground state.", "Without spin–orbit coupling, the gap in r²SCAN+rVV10 of a compound of Pb, Bi or Po can be far wider than the real one, as it is in PbTe and Bi₂Te₃.", "With spin–orbit coupling a gap in r²SCAN+rVV10 is usually too narrow, so it needn't be nearer the real one than the gap without."], "caution": "Some of these results are doubtful; see the notes after them.", "structure": {"cell": {"a": 12.213, "b": 4.164, "c": 12.117, "beta": 108.36}, "sites": [["La", "2e", 0.1918, 0.25, 0.0419], ["Bi", "2e", 0.3385, 0.25, 0.4434], ["Bi", "2e", 0.5978, 0.25, 0.1505], ["Bi", "2e", 0.9711, 0.25, 0.6905], ["Se", "2e", 0.1193, 0.25, 0.4758], ["Se", "2e", 0.2439, 0.25, 0.8015], ["Se", "2e", 0.5723, 0.25, 0.3958], ["Se", "2e", 0.6065, 0.25, 0.9229], ["Se", "2e", 0.7701, 0.25, 0.7508], ["Se", "2e", 0.9669, 0.25, 0.1111]], "relaxed_in": "r²SCAN+rVV10", "starting_structure": "a calculated one from the Alexandria database"}, "values": {"host_band_gap_eV": 1.59, "stable_charges": [1, 0, -1], "transition_levels": [{"charges": "+1/0", "above_valence_band_eV": 0.61, "below_conduction_band_eV": 0.97}, {"charges": "0/-1", "above_valence_band_eV": 0.65, "below_conduction_band_eV": 0.94}]}, "ground_state": {"method": "r²SCAN+rVV10", "program": "our DFT code", "energy_above_hull_meV_per_atom": 3, "magnetic_order": "none"}, "notes_on_the_results": {"notes": ["Charges from +1 to −1 were calculated, in a supercell of 60 atoms whose images lie 12.1 Å apart. There, at one mean-value k-point, away from Γ, VASP relaxed eleven defect structures with PBEsol, and then, with r²SCAN+rVV10, the best at each charge that the defect held. A relaxation stops, often at its first step in the second functional, once it is predicted to gain under 4 meV more in the first or 8 meV in the second, and that gain is counted. One that runs out of steps may have up to 50 meV left. The size correction (after Kumagai and Oba) uses a static permittivity of 24 to 43 by axis. Of three sites it is on the one that is lowest at a charge of −1, by 0.04 and 0.07 eV in PBEsol. Its other charges were started only there, and on another site its levels may differ.", "VASP then ran DD-RSH-CAM on three of the defect's structures and on the perfect cell, with the atoms held. Those are the states that were stable in r²SCAN or might become so, and the hybrid hasn't tested any other charge. The valence-band top is the perfect cell's highest level, moved by r²SCAN's step from its k-point to the true top, and the gap of 1.6 eV is DD-RSH-CAM's by our DFT code. These values leave out spin–orbit coupling, which narrows the ground state's gap by 0.72 eV. DD-RSH-CAM's share of exact exchange falls from 100% at short range to 9% at long range, which is the inverse of the crystal's electronic permittivity, and is half way between at 0.4 Å.", "As the Fermi level rises through the gap, the defect's charge goes from +1 to 0, then −1. (+1/0) lies 0.61 eV above the valence-band top and 0.97 eV below the conduction-band bottom. (0/−1) lies 0.65 eV above the valence-band top and 0.94 eV below the conduction-band bottom.", "Counting from the valence-band top, the study from r²SCAN+rVV10's energies, in HSE06's gap of 1.6 eV, has (+1/0) at 0.59 eV; (0/−1) at 0.64 eV. That puts (+1/0) 0.98 eV and (0/−1) 0.94 eV below HSE06's conduction-band bottom.", "At a charge of −1, it has 6 Se at 2.79 to 3.18 Å, where Bi had 6 Se at 2.78 to 3.15 Å. At a charge of 0, with one unpaired electron and 31% of the atoms' spin on one Sn, it has 6 Se at 2.71 to 3.14 Å, where Bi had 6 Se at 2.78 to 3.15 Å. At a charge of +1, it has 6 Se at 2.65 to 2.94 Å, where Bi had 6 Se at 2.78 to 3.15 Å.", "The charge 0 is stable by only 0.02 eV, which is within this method's error, so it may not be stable at all.", "The remaining notes are on the crystal's structure and ground state.", "The ground state's band edges weren't searched for again with spin–orbit coupling, so its gap with that may be too wide."]}, "run_times": {"this_property": ["Our DFT code, r²SCAN DFPT permittivity and Born charges with their ground state (20 atoms, 48 k-points, further k-points of its own for the field's response): 4.5 min on 16 vCPUs (Intel Xeon 6975P-C).", "Our DFT code, RPA@r²SCAN dielectric matrix at one q-point with its ground state (20 atoms, 2 k-points, 2,440 empty bands, 100 eV screening cutoff): 4.2 min on 16 vCPUs (Intel Xeon).", "Our DFT code, DD-RSH-CAM single point (20 atoms, 36 k-points): 87 min on 32 vCPUs (Intel Xeon).", "Our DFT code, DD-RSH-CAM's screened stand-in single point with band energies (20 atoms, 36 k-points, bands at 4 k-points): 84 min on 32 vCPUs (AMD EPYC).", "Our DFT code, r²SCAN single point (20 atoms, 18 k-points): 16 s on 4 vCPUs (AMD EPYC).", "Our DFT code, r²SCAN single point (20 atoms, 81 k-points): 19 s on 16 vCPUs (Intel Xeon).", "Our DFT code, r²SCAN single point with band energies, 2 runs (20 atoms, 18 k-points): 16 s (bands at 34 k-points) and 33 s (bands at 67 k-points) on 16 vCPUs (AMD EPYC).", "Our DFT code, r²SCAN single point with band energies, 2 runs (20 atoms): 26 s (18 k-points, bands at 11 k-points) and 33 s (36 k-points, bands at 4 k-points) on 4 vCPUs (AMD EPYC).", "Our DFT code, HSE06 single point with band energies (20 atoms, 36 k-points, bands at 4 k-points): 94 min on 32 vCPUs (AMD EPYC).", "Our DFT code, r²SCAN DFPT Γ-point phonons, permittivity and Born charges with their ground state (20 atoms, 48 k-points, further k-points of its own for the field's response): 6.4 min on 16 vCPUs (AMD EPYC).", "pydefect, finite-size charge corrections, 12 runs: 2 to 3 s each on 4 vCPUs (AMD EPYC), summing to 29 s.", "Its runs, timed or not, include those on the perfect crystal, and the semilocal search for the defect's structures."]}}